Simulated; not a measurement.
{"defect": "a dangling bond on As, backed by two Ga", "passivant": "H", "place": "0.7 Å into the GaAs from interface 1, the upper As-terminated (001) face of GaAs under Al₂O₃", "stack": "Al₂O₃ on As-terminated GaAs(001)", "series": ["one dangling bond's passivants (at H106, a dangling bond on As, backed by two Ga) in a stack of Al₂O₃ on As-terminated GaAs(001), by the passivant", "H on the dangling bonds in a stack of Al₂O₃ on As-terminated GaAs(001)"], "model": "The clean cell has 242 atoms and is 11.3 × 11.3 Å in the plane. It repeats 19 Å of GaAs and 12 Å of amorphous Al₂O₃, with no vacuum. The cell is a periodic stack of 19 Å of GaAs(001), at its own r²SCAN lattice in the plane, and 12 Å of amorphous Al₂O₃, of about 3.1 g/cm³. The channel's two faces have 12 As–Al and 4 As–H bonds, and 4 As–As between their own atoms. The film has just enough oxygen to close every shell. The learned potentials NEP89 and PET-MAD melted the film and cooled it over about 110 ps, with restraints that kept the faces' chosen bonds, the layers and a small dipole, and kept it from crystallising. It was chosen from several such quenches for a clean gap and a weak field in the channel, in r²SCAN. r²SCAN made and undid 24 defects in it, to let it settle, and relaxed its atoms and its period. A real interface has many local structures, and this is only one model. Its faces' As was allowed to bond to the film's metal but not to O, which sets a large dipole. Eight As atoms there are threefold. In HSE06 the film's bands, and probably its defects' levels with them, lie 1.0 eV lower against the channel than on a cation-terminated (001) face, and the barrier for electrons is 0.4 eV in place of 1.4. Measured barriers are nearer the latter.", "method": "Plane-wave PAW DFT in our DFT code, with waves that fade out about a cutoff of 510 eV and end at 561, the one k-point (¼, ¼, ¼) and 0.01 eV of Gaussian smearing. The meta-GGA r²SCAN and the screened hybrid HSE06 each relaxed all the atoms, at a fixed lattice. The learned potential PET-MAD, which knows no charge, relaxed 10 starts of the bare defect and 14 with the passivant, and proposed their forms. Rough neutral single points, and then the relaxed states' orbitals, suggested which charges could be stable with the Fermi level between about -1.6 and 1.5 eV on HSE06's scale below. No charge past ±4 was tried, nor past ±2 in a cell that differs from the clean one only by an O atom or an added H. r²SCAN relaxed the likeliest forms, and any that were built by rule, with the charge +1, 0 or −1 when bare and 0 with the passivant. In each charge that the passivated one held, it also relaxed any new form among the lowest two that another learned potential found from those forms and 32 or more distortions. HSE06 relaxed the lowest of them, and further starts. Each charge's lowest state was then solved again with a free spin and a search for lower electronic states. A charge counts only if it stays at the defect, and its periodic images are removed by this study's own solution of Komsa and Pasquarello's model for layered dielectrics. The single points are only of the charges that HSE06 holds. So small a cell can't show a shallow level. A layer's band edges are calculated apart, in the same functional on a k-mesh, and lined up by the potential at its inner atoms. They are the bulk material's, and lack a thin layer's confinement, though a monolayer's are those of the lone sheet. A crystal's have r²SCAN's shift from spin–orbit coupling, which nothing else has, and a glass's lie in the tails of its bands. No energy has vibrations or temperature.", "known_errors": "Against 10 measured activation energies of H₂'s reaction with dangling bonds and of the H's loss, with zero-point terms, HSE06 was 0.35 eV off on average (16% of their size). That missed our marks, but beat predicting no change between like cases. The others' mean misses were: HISS 0.36 eV (17%), r²SCAN 0.39 eV (18%). At the Si and Ge of a channel, its barriers counted from H₂ in the gas were on average 0.33 eV too low (21%), and its energies to free an H atom 0.48 eV too high (18%). Some of the measured barriers count from H₂ dissolved in the oxide, which could move that first error by 0.1 eV (6%) either way. Those are all in Si, SiGe, SiC or SiO₂, and no other material's, passivant's or step's energy was checked. r²SCAN's anharmonic X–H stretches were on average 2.6% from 12 measured ones, some of them on free surfaces. That failed our check, as it did no better between like cases than predicting no change. Against 10 measured levels of dangling bonds at Si and SiC under SiO₂, HSE06 was 0.58 eV off on average (28% of the gap). That failed our check, as it did no better between like cases than predicting no change. On Si its +1/0 levels were on average 0.31 eV too low (28%), and its 0/−1 levels 0.13 eV too high (12%). On SiC those of a C adatom over a second-layer C, which may not be the measured centre, were 2.01 eV too high (62%). Against 46 measured levels of main-group defects in bulk crystals, placed in the middle of such stacks' channels, HSE06 gave a value for 43, and was 0.13 eV off on average (7% of the gap). That missed our marks, but beat predicting no change between like cases. Against 24 measured levels of transition metals placed likewise, HSE06 was 0.18 eV off on average (13% of the gap). That passed our check. Against 9 measured levels in insulators, which are less surely assigned, HSE06 gave a value for 7, and was 0.54 eV off on average (8% of the insulator's calculated gap), mostly too low. That missed our marks, but beat predicting no change between like cases. Against 36 measured valence offsets at insulators, HSE06 was 0.73 eV off on average (36% of their size), mostly too low. That missed our marks, but beat predicting no change between like cases. HSE06's isotropic hyperfine couplings were a median of 22% from 9 measured ones. That missed our marks, but beat predicting no change between like cases. This stack's HSE06 barrier for holes from GaAs into amorphous Al₂O₃, as a mean over its interfaces, is 1.01 eV (36%) over the median of 3 laboratories' measurements, which span 0.7 eV. This stack's HSE06 barrier for electrons from the valence edge of GaAs into amorphous Al₂O₃, as a mean over its interfaces, is 1.87 eV (54%) under the median of 2 laboratories' measurements. A 4×4 k-mesh moved r²SCAN's formation energies of seven defects by up to 0.03 eV (about 1%) in a stack on Si that is 12 Å wide, and a Si vacancy's by 0.18 eV (about 5%) in one of 11 Å. The search for forms had one round unless the method says two, and it can miss a lower one, above all in a glass. After one round, a harder search put some charge over 0.1 eV lower in r²SCAN in 18 of 70 random defects, by 0.55 eV on average (19% of those formation energies) and up to 1.3. After two, a third round did so in 8 of 50 others, by 0.47 eV on average (23% of those formation energies) and up to 1.0. A state with fewer than two unpaired electrons had our DFT code's light search for lower electronic states, and its standard one lowered none of 180 such states. In 139 defects, VASP's r²SCAN levels on the same structures differed by 0.02 eV on average (0.8% of the first layer's HSE06 gap). In 73 cases drawn at random, a wider search from another seed found a passivated form over 0.1 eV lower in r²SCAN for 21, by up to 3.44 eV (74% of its binding energy). In 69 cases, VASP's r²SCAN binding energy on the same structures differed by 0.03 eV on average (0.5%).", "notes": ["The passivated site is the clean stack's own, which was built round this H.", "In each charge the search preferred forms in which the passivant stays as a cap on that atom. One with other bonds can be lower.", "The lone interstitial: In HSE06's charge +1 it brings the new bonds As37–H243 and Ga46–H243. In HSE06's charge −1 it brings the new bond Ga41–H243.", "With the passivant: No other charge was run, as no form had an orbital at the defect that could take one in that range. This cell can't show a shallow level.", "The interstitial H that some binding energies count from isn't at the named place in every charge. In HSE06 its charge −1 lies 9.5 Å into the GaAs."], "conventions": "Edges, levels and orbitals count from each functional's own valence edge of GaAs, where that layer comes nearest to the bare defect, though a lone interstitial inside that layer counts from the edge at its own place. A built-in field makes that edge vary with depth, which moves any energy that changes the charge. A binding energy is what it takes to remove the passivant, and a reaction energy is negative where passivation gives energy off. An energy at an edge or at mid-gap has the Fermi level there in GaAs, and each defect in its lowest held charge. Atoms keep their numbers in the clean stack, added ones follow those, and z runs across the layers. Each near atom is at its periodic image nearest the defect, so a bond may cross the cell's edge. An IAO charge is an atom's charge in our DFT code's intrinsic atomic orbitals.", "band_edges_eV": {"HSE06": {"GaAs": {"valence": 0.0, "conduction": 1.25}, "amorphous Al₂O₃": {"valence": -3.98, "conduction": 1.46}}, "HISS": {"GaAs": {"valence": 0.0, "conduction": 1.62}, "amorphous Al₂O₃": {"valence": -4.58, "conduction": 1.93}}, "TASK": {"GaAs": {"valence": 0.0, "conduction": 1.56}, "amorphous Al₂O₃": {"valence": -3.7, "conduction": 2.41}}, "r²SCAN": {"GaAs": {"valence": 0.0, "conduction": 0.85}, "amorphous Al₂O₃": {"valence": -3.34, "conduction": 1.03}}, "G₀W₀ from HSE06, in the bulk crystal, on HSE06's scale, with no like correction to the defect's levels": {"known_error": "G₀W₀'s edges aren't shown to be better than the hybrids'. It has no vertex terms or vibrations, its gap of Si is 1.41 eV, or 26% over the 1.12 measured at room temperature, and a start from r²SCAN made seven crystals' gaps 6 to 15% narrower.", "GaAs": {"valence": -0.58, "conduction": 0.91}}}, "binding_energy_eV": {"against a free H atom": {"with both in charge 0": {"HSE06": 2.84, "HISS": 2.92, "r²SCAN": 2.88}, "at the valence edge": {"HSE06": 1.79, "HISS": 1.71, "r²SCAN": 2.14}, "at mid-gap": {"HSE06": 2.41, "HISS": 2.52, "r²SCAN": 2.57}, "at the conduction edge": {"HSE06": 2.26, "HISS": 2.15, "r²SCAN": 2.48}}, "against interstitial H, as found at one place 7.3 Å into the GaAs": {"at the valence edge, where HSE06 gives that the charge +1": {"HSE06": 0.26, "r²SCAN": 0.74}, "at mid-gap, where HSE06 gives that the charge +1": {"HSE06": 1.51, "r²SCAN": 1.59}, "at the conduction edge, where HSE06 gives that the charge −1": {"HSE06": 1.16, "r²SCAN": 1.46}}}, "reaction_energy_at_mid-gap_eV": {"exchanging atoms with H₂ molecules": {"HSE06": -0.15, "HISS": -0.25, "r²SCAN": -0.23}}, "effect on the gap of GaAs": {"bare, it has a deep level in the gap; with the passivant, it is neutral across the gap": ["HSE06", "HISS", "r²SCAN"]}, "lowest_held_charges_as_the_Fermi_level_rises_through_that_gap": {"bare": {"HSE06": ["+1", "−1"], "HISS": ["+1", "−1"], "TASK": ["+1", "−1"], "r²SCAN": ["+1", "−1"]}, "passivated": {"HSE06": ["0"], "HISS": ["0"], "r²SCAN": ["0"]}}, "charge_transition_levels_eV": {"bare": {"+1/0, which are never the lowest together in HSE06": {"HSE06": 1.06, "HISS": 1.21, "TASK": 0.86, "r²SCAN": 0.73}, "+1/−1": {"HSE06": 0.86, "HISS": 1.03, "TASK": 0.65, "r²SCAN": 0.6}, "0/−1, which are never the lowest together in HSE06": {"HSE06": 0.67, "HISS": 0.85, "TASK": 0.44, "r²SCAN": 0.46}}, "passivated": "No deep level was found."}, "agreement_of_the_functionals": {"spread_of_the_binding_energy_at_mid-gap": "0.16 eV, or 7% of HSE06's binding energy", "all_give_the_reaction_with_the_elements_one_sign": true, "all_give_one_effect_on_the_gap": true}, "bare_at_mid-gap_in_HSE06": [{"charge": "+1", "net_spin_moment_mu_B": 0, "atoms": [{"atom": "As101", "bonds_angstrom": {"As104": 2.514, "Ga93": 2.516, "Ga94": 2.56}, "bond_angles_degrees": [97.6, 100.5, 105.7], "iao_charge": -0.11, "iao_charge_in_the_clean_stack": -0.08}], "new_bonds_angstrom": {"As101–As104": 2.51}, "largest_move_of_a_host_atom_angstrom": {"within 5 Å": 0.76, "beyond": 0.1}, "included_correction_for_periodic_images_eV": 0.05}], "passivated_in_HSE06": [{"charge": "0", "net_spin_moment_mu_B": 0, "atoms": [{"atom": "As101", "bonds_angstrom": {"H106": 1.554, "Ga93": 2.469, "Ga94": 2.524}, "bond_angles_degrees": [91.6, 95.5, 102.7], "iao_charge": -0.08, "iao_charge_in_the_clean_stack": -0.08}, {"atom": "H106", "bonds_angstrom": {"As101": 1.554}, "iao_charge": -0.06, "iao_charge_in_the_clean_stack": -0.06}], "distances_across_the_defect_angstrom": {"As101–H106": 1.55}, "largest_move_of_a_host_atom_angstrom": {"within 5 Å": 0.0, "beyond": 0.0}, "included_correction_for_periodic_images_eV": 0.0, "near_atoms_angstrom": {"As101": [0.55, -0.54, -0.09], "H106": [-0.55, 0.54, 0.09], "Ga93": [-0.83, -1.77, -1.73], "Ga94": [2.05, 0.86, -1.55], "O188": [-1.18, -1.29, 2.45], "Al144": [0.79, -1.44, 2.63], "O112": [-1.01, 1.67, 2.78], "O237": [1.77, 0.03, 2.92], "Al134": [-2.04, 0.22, 2.93], "Al234": [0.76, 1.5, 3.17], "As85": [0.55, 2.32, -2.96], "As82": [-2.23, -0.38, -3.16], "As100": [-2.8, -2.7, -0.49], "As98": [-2.79, 2.79, -0.22], "O126": [1.71, 2.77, 2.51], "As104": [3.06, -2.73, -0.49], "Ga90": [-3.69, 0.93, -1.65], "O186": [1.92, -2.77, 2.48], "Ga95": [-1.0, 3.75, -1.62]}}], "hydrogen's_vibrations_in_r²SCAN": {"charge": "0", "stretches_with_only_that_bond's_atoms_moving_per_cm": [{"bond": "As101–H106", "length_angstrom": 1.554, "with_H": {"harmonic": 1937, "anharmonic_fundamental": 1843}, "with_D": {"harmonic": 1380, "anharmonic_fundamental": 1332}}], "harmonic_modes_of_its_H_with_all_other_atoms_held_per_cm": [579, 645, 1927], "their_zero_point_energy_eV": {"H": 0.195, "D": 0.138}}, "higher_forms_with_the_passivant": {"charge 0": {"r²SCAN": [{"eV_higher": 0.32, "net_spin_moment_mu_B": 0}]}}, "run_times": ["r²SCAN relaxation in our DFT code, 38 runs (241 to 243 atoms): 117 to 1,665 s each on 16 vCPUs (AMD EPYC, AMD EPYC 9755, AMD EPYC 9R45, Intel Xeon, Intel Xeon 6975P-C, Intel Xeon Platinum 8488C).", "search of the defect's forms with the learned potential PET-MAD, 4 runs (241 to 243 atoms): 166 to 420 s each on 16 vCPUs (AMD EPYC, Intel Xeon).", "r²SCAN single point with a search for lower states in our DFT code, 8 runs (241 to 243 atoms): 95 to 707 s each on 32 vCPUs (AMD EPYC, Intel Xeon).", "r²SCAN rough single points on the proposed forms in our DFT code, 6 runs (241 to 243 atoms): 45 to 205 s each on 16 vCPUs (AMD EPYC, Intel Xeon, Intel Xeon 6975P-C).", "HSE06 relaxation in our DFT code, 4 runs (241 to 242 atoms): 17 to 34 s each on one H200.", "HSE06 single point with a search for lower states in our DFT code, 5 runs (241 to 242 atoms): 44 to 54 s each on one H200.", "HISS single point with a search for lower states in our DFT code, 2 runs (241 to 242 atoms): 62 to 141 s each on one H100.", "HISS single point with a search for lower states in our DFT code, 3 runs (241 to 242 atoms): 60 to 74 s each on one H200.", "TASK single point with a search for lower states in our DFT code, 4 runs (241 to 242 atoms): 99 to 158 s each on 32 vCPUs (AMD EPYC).", "relaxations with a learned potential, and not DFT, 7 runs (242 to 243 atoms): 4 to 10 s each on one shared H100.", "HSE06 relaxation in our DFT code (242 atoms): 18 s on one H100.", "r²SCAN displacements of hydrogen in our DFT code (242 atoms): 473 s on 16 vCPUs (AMD EPYC).", "HSE06 relaxation in our DFT code, 3 runs (243 atoms): 246 to 873 s each on 32 vCPUs (AMD EPYC, Intel Xeon).", "HSE06 single point with a search for lower states in our DFT code, 3 runs (243 atoms): 46 to 67 s each on one H100."]}